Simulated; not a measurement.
{"formula": "LaNbO4", "space_group": "C2/c", "property": "surface energy and band edges", "of": {"face": "(0 1 0)", "termination": "2 O, with La at 0.88 Å beneath it as cut"}, "method": {"name": "r²SCAN on a slab, with HSE06 for the band edges that are marked so", "program": "dft", "known_error": "In our tests on ten faces, ionisation energies were on average 0.4 eV off in HSE06 and 0.8 in r²SCAN, and up to 1.1 and 1.7 too low (MgO), and seven faces' affinities 0.3 and 0.4 eV off on average, and up to 0.9 and 1.2; the surface energy is untested."}, "notes": ["The cut breaks 13.8 La–O (2.53 Å) bonds per nm², for the two new faces together.", "The slab is bare and stoichiometric. A learned potential (PET-OMat) chose its cut and starting positions, from which r²SCAN relaxed it, with its middle held. A reconstruction may have been missed.", "The remaining notes are on the crystal's structure and ground state.", "In a wide-gap oxide of Ti, V, Nb, Ta, Mo or W, the gap in r²SCAN is typically 0 to 15% below the measured edge of absorption, by our tests."], "structure": {"cell": {"a": 7.4, "b": 11.562, "c": 5.24, "beta": 131.51}, "sites": [["La", "4e", 0, 0.1287, 0.25], ["Nb", "4e", 0, 0.6069, 0.25], ["O", "8f", 0.1496, 0.2949, 0.6601], ["O", "8f", 0.2385, 0.4665, 0.1791]], "relaxed_in": "r²SCAN", "starting_structure": "a measured one from the Crystallography Open Database", "slab": {"atoms": 36, "thickness_A": 17.3, "surface_cell": {"a": 5.24, "b": 5.55, "gamma": 93.5}}}, "values": {"surface_energy_J_per_m2": 0.7, "ionisation_energy_eV": 7.15, "electron_affinity_eV": 2.83, "ionisation_energy_hse06_eV": 7.88, "electron_affinity_hse06_eV": 2.51, "gap_at_face_eV": 4.32, "tensile_surface_stress_averaged_over_directions_N_per_m": 1.4, "outer_atoms_move_out_from_slab_middle_A": {"O": -0.08}}, "ground_state": {"method": "r²SCAN", "program": "dft", "energy_above_hull_meV_per_atom": 0, "magnetic_order": "none"}, "run_times": {"this_property": ["The learned potential PET-OMat, first guess at the structure, which DFT may not use (12 atoms): 17 s on 4 vCPUs (Intel Xeon).", "The learned potential PET-OMat, screening and relaxations of candidate slabs, 3 runs (at most 128 atoms): from 68 s (1 face) to 6.0 min (13 faces) on 16 vCPUs, summing to 8.7 min.", "r²SCAN relaxation in a fixed cell, 6 runs (cell with vacuum): from 26 s (24 atoms, 12 k-points, 6 steps) to 1.8 min (36 atoms, 12 k-points, 14 steps) on 16 vCPUs (AMD EPYC), summing to 6.8 min.", "r²SCAN single point, 7 runs: from 4 s (12 atoms, 60 k-points) to 19 s (36 atoms, 6 k-points, cell with vacuum) on 4 vCPUs (AMD EPYC), summing to 75 s.", "r²SCAN single point, 5 runs (cell with vacuum): from 11 s (36 atoms, 16 k-points) to 45 s (60 atoms, 12 k-points) on 16 vCPUs (AMD EPYC), summing to 1.7 min.", "r²SCAN single point with band energies, 3 runs (cell with vacuum): from 59 s (60 atoms, 12 k-points, bands at 29 k-points) to 99 s (36 atoms, 16 k-points, bands at 38 k-points) on 16 vCPUs, summing to 3.6 min.", "r²SCAN single point with band energies, 2 runs (12 atoms, bands at 1 k-point): 3 s (32 k-points) and 3 s (45 k-points) on 4 vCPUs (AMD EPYC).", "HSE06 single point with band energies (12 atoms, 32 k-points, bands at 6 k-points): 59 s on 16 vCPUs (Intel Xeon).", "HSE06 single point, 3 runs (cell with vacuum): from 3.0 min (24 atoms, 9 k-points) to 5.2 min (36 atoms, 6 k-points) on 16 vCPUs (AMD EPYC), summing to 12 min.", "Together these used 9.1 vCPU-hours.", "These runs were for 3 cuts of its faces together."]}}